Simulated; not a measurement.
{"material": "amorphous SiO₂/largely crystalline HfO₂ with an oxide layer of 75% Ca and 25% Li", "family": "dipole layers between amorphous silica and largely crystalline hafnia", "design": {"dopant": "Ca", "codopant": "Li", "share": 25}, "added_cations_1e14_per_cm2": {"Ca": 5.44, "Li": 1.81}, "method": "Learned potentials made this structure. NEP89 quenched the two films, and PET-MAD relaxed them, and then, with every mass set to 25 u, melted the middle of the stack at 5000 K, held it at 3200 K for 4.5 ps, cooled it to 1400 K in 9 ps and then to 100 K, and relaxed it. r²SCAN at 500 eV (PAW, Γ point, dipole correction) then relaxed it for up to 12 steps, towards 0.12 eV/Å. Atoms tagged 0 stayed where the potentials put them, and those tagged 2 moved as one body. The undoped stacks' and crystalline oxides' values were calculated beforehand in the DFT code, with the same PAW files. A threshold shift is the vacuum step of a blank, which is the same stack with a layer of HfO₂, less this stack's.", "check_against_measurements": "This method missed its check: for six elements, differences between mean shifts were 0.32 V off, where 0.25 was allowed and predicting no change gives 0.44. That supports a large change's direction, and not its size. The other quantities are unchecked. No measured shift was compared for Ca. No measured shift was compared for Li.", "limits": "There is no silicon channel, gate metal or fixed charge, and the layer was put at the interface by hand. The potentials have no explicit long-range electrostatics. PET-MAD's energies favour large dipoles more than r²SCAN's do, so it probably exaggerates differences between layers. The slab's free faces can set its gap. The melt's height is fixed by an assumed volume for each oxide, which the added thickness mostly repeats.", "note": "This is one small glass. Its step scatters from glass to glass by 0.6 to 1.2 V, depending on the layer, so only the mean of many is a prediction. A state's shares are as the DFT code divides it among the atoms, and another division would give other shares.", "zero_of_the_shifts": "The blank only adds HfO₂ to HfO₂, which should shift nothing, yet its vacuum step lies 0.26 ± 0.05 V from that of the stack with no layer, for an unknown cause. So the zero of these shifts is unsure by about that much, and those from the blank were mostly more negative than the measured ones.", "threshold_shift_of_all_cells_V": {"mean": -0.834, "standard_error": 0.082, "cells": 124, "mean_from_the_stack_with_no_layer": -0.563}, "r2SCAN": {"vacuum_step_hafnia_less_silica_eV": -1.044, "slab_gap_eV": 4.096, "highest_filled_state_shares": {"O": 0.93, "Si": 0.04, "Hf": 0.0, "Ca": 0.02, "Li": 0.0}, "lowest_empty_state_shares": {"O": 0.4, "Si": 0.0, "Hf": 0.6, "Ca": 0.0, "Li": 0.0}, "threshold_shift_V": -0.959, "largest_force_left_eV_per_angstrom": 0.11, "dopants": {"Ca": {"effective_coordination_number": 4.88, "oxygen_bond_angstrom": 2.318, "share_of_its_oxygens_on_Si": 0.73, "share_of_its_oxygens_on_Hf": 0.42}, "Li": {"effective_coordination_number": 3.48, "oxygen_bond_angstrom": 2.007, "share_of_its_oxygens_on_Si": 0.71, "share_of_its_oxygens_on_Hf": 0.57}}, "Si_O_Si_bridges": 40, "oxygens_on_one_Si": 16, "O_O_bonds": 0}, "structure_from_the_learned_potentials": {"cell_angstrom": [10.5, 10.5, 29.0], "elements": "O O Si O Si Si Si O O O O Si O O O O O O O Si O Si O Si O Si Si O O Si O Si O O O O O Si O O Si O Si Si O O Si O O O O Si Si O O O Si O Si O O O O O O O O Si O Si Si O Hf O O Hf O Hf O O Hf O Hf O O O O O Hf Hf O O Hf O O O O Hf O O Hf O O O O O O O Hf Hf O O O O Hf O Hf O Hf Hf O O Hf Hf Hf O O Hf O O Hf O Hf O O O O Hf O Hf O O O O Ca O Ca O Li O O Ca O O O Ca Ca Li Ca", "tags": "011100011011011010010101011011011011110001000101111110110001100010011101221111111222212112211211212112111122122121222221122211212222211122112121111111111111111", "positions_angstrom": [[1.367, 3.552, 9.264], [0.647, 7.447, 11.696], [6.971, 4.723, 9.754], [4.688, 3.271, 12.282], [2.68, 0.043, 7.469], [1.785, 3.06, 7.768], [7.221, 2.867, 6.153], [4.76, 8.707, 13.491], [8.333, 0.891, 10.954], [1.906, 1.447, 7.701], [6.451, 9.313, 11.524], [4.903, 9.434, 12.084], [5.672, 4.278, 8.856], [10.084, 0.241, 14.517], [4.272, 5.703, 12.979], [3.459, 10.0, 8.815], [4.388, 0.472, 12.147], [0.466, 3.497, 6.843], [2.461, 7.602, 8.795], [1.308, 3.883, 13.615], [6.526, 1.433, 5.752], [1.007, 10.216, 13.841], [8.234, 2.994, 7.505], [7.757, 9.923, 10.73], [9.153, 5.465, 6.775], [4.644, 4.852, 11.698], [8.468, 0.137, 14.894], [6.089, 9.77, 6.986], [8.447, 9.791, 16.302], [4.56, 1.889, 11.379], [8.081, 5.749, 9.094], [0.135, 8.931, 11.15], [7.879, 1.639, 15.285], [5.876, 3.805, 6.366], [4.39, 1.691, 15.633], [9.765, 7.442, 13.956], [6.095, 5.342, 11.044], [2.317, 3.524, 10.611], [10.291, 7.312, 8.088], [7.688, 7.738, 7.563], [4.943, 3.433, 7.676], [8.973, 8.888, 11.163], [8.811, 6.591, 7.896], [9.366, 3.856, 6.623], [3.839, 0.305, 6.321], [3.909, 8.568, 10.998], [5.399, 0.698, 6.718], [3.24, 2.174, 10.474], [0.036, 3.33, 14.38], [6.941, 6.684, 14.573], [9.199, 5.574, 12.332], [10.405, 6.451, 12.874], [7.411, 2.228, 11.196], [5.242, 8.067, 8.776], [7.854, 3.477, 10.254], [1.516, 3.46, 12.031], [3.756, 8.474, 9.347], [8.5, 3.417, 5.233], [6.584, 8.789, 8.153], [5.946, 1.758, 10.584], [1.519, 8.875, 14.553], [1.533, 9.385, 7.172], [3.312, 3.668, 7.466], [7.314, 9.8, 9.202], [8.007, 5.249, 16.434], [0.505, 9.265, 9.565], [5.182, 1.82, 7.908], [2.769, 1.81, 15.243], [7.396, 2.582, 12.713], [6.584, 5.58, 15.674], [1.046, 8.33, 8.351], [0.744, 10.0, 12.211], [8.374, 9.668, 22.232], [4.876, 0.604, 23.76], [4.897, 4.174, 20.095], [1.307, 0.186, 18.216], [1.354, 9.484, 20.086], [4.738, 5.471, 18.311], [8.442, 9.413, 20.029], [4.852, 9.317, 20.131], [10.028, 2.684, 19.56], [10.122, 5.536, 21.951], [1.37, 4.417, 22.236], [3.124, 0.28, 21.948], [3.123, 5.528, 21.942], [10.287, 9.32, 18.035], [10.124, 0.286, 21.94], [6.692, 6.098, 18.592], [1.413, 5.442, 18.557], [6.624, 7.004, 23.333], [1.372, 0.602, 23.761], [1.372, 6.888, 19.975], [8.351, 10.497, 18.285], [1.37, 3.044, 23.71], [3.045, 4.115, 18.126], [10.254, 4.089, 18.125], [4.869, 3.046, 23.714], [8.604, 5.46, 18.366], [3.122, 3.002, 21.754], [6.675, 9.004, 18.044], [6.505, 2.69, 19.546], [8.371, 5.856, 23.767], [6.018, 3.654, 17.772], [1.372, 4.169, 20.152], [10.3, 6.656, 17.901], [1.501, 1.679, 19.541], [10.123, 8.259, 21.754], [6.623, 8.257, 21.75], [6.614, 7.844, 19.673], [10.124, 7.006, 23.339], [4.874, 5.855, 23.756], [2.932, 9.496, 18.028], [10.124, 3.01, 21.753], [8.32, 4.088, 19.913], [3.124, 7.001, 23.329], [3.124, 8.254, 21.745], [10.125, 1.752, 23.334], [6.625, 0.285, 21.943], [6.624, 1.75, 23.338], [3.153, 2.894, 19.713], [9.979, 1.33, 17.947], [8.375, 0.603, 23.76], [1.373, 9.668, 22.232], [3.124, 1.751, 23.338], [10.214, 8.063, 19.653], [4.726, 1.675, 19.576], [8.373, 8.298, 23.706], [3.106, 8.128, 19.596], [4.873, 8.296, 23.704], [8.376, 3.044, 23.708], [4.873, 4.413, 22.235], [6.624, 5.532, 21.944], [8.374, 4.42, 22.238], [2.623, 3.359, 14.556], [6.727, 1.243, 17.77], [8.574, 6.91, 19.837], [1.376, 8.296, 23.705], [4.875, 9.667, 22.232], [1.907, 1.448, 16.58], [6.212, 2.417, 16.145], [1.376, 5.855, 23.762], [8.256, 1.591, 19.753], [6.618, 3.006, 21.757], [7.569, 9.72, 13.948], [10.261, 8.164, 15.948], [2.15, 0.884, 14.044], [7.75, 7.548, 12.777], [5.268, 6.144, 16.437], [4.421, 4.163, 14.12], [2.982, 6.65, 18.044], [3.373, 4.792, 10.634], [2.874, 7.421, 13.214], [6.199, 4.108, 15.01], [1.215, 5.575, 13.493], [4.75, 6.892, 19.784], [6.199, 8.591, 15.418], [8.457, 3.995, 13.849], [0.002, 2.291, 16.108], [4.921, 10.441, 18.252]]}, "structure_after_r2SCAN": {"cell_angstrom": [10.5, 10.5, 29.0], "elements": "O O Si O Si Si Si O O O O Si O O O O O O O Si O Si O Si O Si Si O O Si O Si O O O O O Si O O Si O Si Si O O Si O O O O Si Si O O O Si O Si O O O O O O O O Si O Si Si O Hf O O Hf O Hf O O Hf O Hf O O O O O Hf Hf O O Hf O O O O Hf O O Hf O O O O O O O Hf Hf O O O O Hf O Hf O Hf Hf O O Hf Hf Hf O O Hf O O Hf O Hf O O O O Hf O Hf O O O O Ca O Ca O Li O O Ca O O O Ca Ca Li Ca", "tags": "011100011011011010010101011011011011110001000101111110110001100010011101221111111222212112211211212112111122122121222221122211212222211122112121111111111111111", "positions_angstrom": [[1.367, 3.552, 9.264], [0.649, 7.51, 11.647], [6.985, 4.698, 9.728], [4.684, 3.325, 12.212], [2.68, 0.043, 7.469], [1.785, 3.06, 7.768], [7.221, 2.867, 6.153], [4.626, 8.846, 13.474], [8.32, 0.875, 10.93], [1.906, 1.447, 7.701], [6.399, 9.23, 11.478], [4.861, 9.479, 12.044], [5.672, 4.278, 8.856], [9.989, 0.479, 14.23], [4.21, 5.828, 12.839], [3.459, 10.0, 8.815], [4.392, 0.523, 12.067], [0.466, 3.497, 6.843], [2.461, 7.602, 8.795], [1.283, 4.017, 13.534], [6.526, 1.433, 5.752], [0.918, 10.406, 13.668], [8.234, 2.994, 7.505], [7.716, 9.911, 10.752], [9.153, 5.465, 6.775], [4.628, 4.887, 11.644], [8.385, 0.528, 14.609], [6.089, 9.77, 6.986], [8.297, 10.009, 15.908], [4.568, 1.941, 11.324], [8.081, 5.749, 9.094], [0.09, 8.969, 11.114], [7.999, 2.033, 15.203], [5.876, 3.805, 6.366], [4.299, 1.744, 15.432], [9.538, 7.442, 13.726], [6.138, 5.368, 11.028], [2.339, 3.566, 10.574], [10.291, 7.312, 8.088], [7.688, 7.738, 7.563], [4.943, 3.433, 7.676], [8.93, 8.855, 11.138], [8.811, 6.591, 7.896], [9.366, 3.856, 6.623], [3.839, 0.305, 6.321], [3.876, 8.587, 10.986], [5.399, 0.698, 6.718], [3.238, 2.205, 10.43], [0.027, 3.462, 14.308], [6.744, 6.885, 14.224], [9.274, 5.502, 12.124], [10.359, 6.492, 12.744], [7.422, 2.225, 11.15], [5.242, 8.067, 8.776], [7.88, 3.459, 10.189], [1.516, 3.582, 11.971], [3.756, 8.474, 9.347], [8.5, 3.417, 5.233], [6.584, 8.789, 8.153], [5.954, 1.795, 10.529], [1.346, 9.048, 14.405], [1.533, 9.385, 7.172], [3.312, 3.668, 7.466], [7.314, 9.8, 9.202], [7.8, 5.378, 16.004], [0.505, 9.265, 9.565], [5.182, 1.82, 7.908], [2.693, 1.948, 15.082], [7.418, 2.64, 12.643], [6.374, 5.715, 15.248], [1.046, 8.33, 8.351], [0.7, 10.124, 12.056], [8.109, 9.817, 21.799], [4.611, 0.752, 23.326], [4.64, 4.307, 19.652], [1.055, 0.307, 17.91], [1.093, 9.608, 19.685], [4.49, 5.598, 17.882], [8.158, 9.54, 19.62], [4.612, 9.462, 19.66], [9.785, 2.834, 19.166], [9.856, 5.685, 21.517], [1.104, 4.566, 21.803], [2.859, 0.429, 21.514], [2.857, 5.676, 21.508], [10.024, 9.449, 17.677], [9.859, 0.434, 21.506], [6.427, 6.342, 18.043], [1.159, 5.576, 18.117], [6.358, 7.152, 22.899], [1.106, 0.751, 23.327], [1.124, 7.017, 19.537], [8.115, 10.65, 17.909], [1.104, 3.193, 23.277], [2.796, 4.244, 17.697], [9.998, 4.188, 17.665], [4.603, 3.194, 23.281], [8.319, 5.595, 17.957], [2.856, 3.15, 21.321], [6.453, 9.175, 17.578], [6.249, 2.795, 19.15], [8.106, 6.004, 23.333], [5.862, 3.806, 17.379], [1.1, 4.32, 19.71], [10.022, 6.775, 17.502], [1.232, 1.813, 19.228], [9.857, 8.408, 21.32], [6.357, 8.406, 21.316], [6.341, 8.028, 19.224], [9.858, 7.155, 22.905], [4.608, 6.003, 23.322], [2.656, 9.604, 17.634], [9.859, 3.158, 21.319], [8.056, 4.237, 19.493], [2.859, 7.149, 22.896], [2.858, 8.402, 21.312], [9.859, 1.901, 22.901], [6.359, 0.433, 21.509], [6.359, 1.899, 22.904], [2.891, 3.016, 19.278], [9.77, 1.456, 17.602], [8.109, 0.751, 23.327], [1.108, 9.816, 21.798], [2.858, 1.899, 22.905], [9.944, 8.164, 19.251], [4.453, 1.806, 19.111], [8.107, 8.446, 23.272], [2.865, 8.251, 19.167], [4.607, 8.444, 23.27], [8.11, 3.193, 23.274], [4.607, 4.561, 21.802], [6.359, 5.681, 21.511], [8.108, 4.568, 21.804], [2.594, 3.519, 14.461], [6.497, 1.372, 17.407], [8.284, 7.034, 19.423], [1.11, 8.445, 23.271], [4.609, 9.815, 21.798], [1.825, 1.621, 16.412], [6.117, 2.58, 15.794], [1.11, 6.004, 23.328], [8.019, 1.73, 19.375], [6.353, 3.154, 21.323], [7.318, 10.367, 13.647], [10.043, 8.331, 15.64], [2.079, 1.046, 13.866], [7.582, 7.101, 12.247], [4.929, 6.053, 15.922], [4.195, 4.593, 14.241], [2.734, 6.78, 17.597], [3.409, 4.817, 10.531], [2.81, 7.544, 13.228], [6.087, 4.222, 14.589], [1.174, 5.702, 13.453], [4.504, 7.018, 19.353], [6.296, 8.914, 15.052], [8.466, 4.051, 13.804], [-0.201, 2.662, 16.066], [4.63, 10.6, 17.72]]}, "run_times": ["melt and quench of 2 cells with the learned potential PET-MAD, 64 runs (159 atoms): 1,928 to 5,851 s each on 4 vCPUs (AMD EPYC, Intel Xeon).", "r²SCAN relaxation, 124 runs (159 atoms): 124 to 1,254 s each on 16 vCPUs (AMD EPYC, Intel Xeon).", "HSE06 single point, 4 runs (159 atoms): 362 to 1,818 s each on 16 vCPUs (AMD EPYC, Intel Xeon)."]}